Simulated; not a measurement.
{"formula": "SrMg2F6", "space_group": "P-31m", "property": "phonon spectrum", "method": {"name": "harmonic phonons by finite displacements in r²SCAN", "program": "Our DFT code for the forces and phonopy 4.13 for the interpolation, with our own scripts for the force constants and sums", "known_error": "In our tests of r²SCAN on insulators without moments, the highest optical frequency at Γ, without any longitudinal shift, was typically 1.3% from the measured one (91 crystals) and the entropy at 298 K 1.2% (62), with nine in ten within about 6 and 4%, but one soft polar mode was 30% too low."}, "notes": ["The force constants are from frozen waves at 8 distinct wavevectors, on a superlattice that is at least 14 Å across.", "The LO–TO splitting is from Born charges and ε∞ found by perturbation theory in our DFT code with r²SCAN.", "The optical frequencies at Γ are without the shift of the longitudinal modes.", "The sums over the modes are given whether or not the crystal survives to each temperature, and leave out anharmonicity and thermal expansion.", "An instability between the calculated wavevectors could be missed, as could a weak one to a uniform strain.", "The Debye temperature is that of a Debye spectrum with the same mean frequency, and can lie far from the usual one, which rests on the sound waves.", "The dispersion's lines are in the reciprocal axes of the conventional cell, and run from Γ up to the wave that doubles the primitive cell. A point with * is interpolated, which is least sure for the lowest branches, and can make a real mode imaginary. At ζ = 0 the longitudinal modes have their shift for that direction.", "The remaining notes are on the crystal's structure and ground state.", "The gap of a halide in r²SCAN is typically 25 to 35% too narrow, by our tests."], "structure": {"cell": {"a": 5.227, "c": 5.181}, "sites": [["Sr", "1a", 0, 0, 0], ["Mg", "2d", "1/3", "2/3", 0.5], ["F", "6k", 0.3681, 0, 0.2904]], "relaxed_in": "r²SCAN", "starting_structure": "a calculated one from the Alexandria database"}, "values": {"has_imaginary_modes": false, "highest_frequency_cm-1": 579, "optical_frequencies_at_gamma_cm-1": [107, 140, 140, 148, 148, 214, 227, 234, 234, 266, 304, 304, 331, 331, 372, 372, 403, 411, 422, 422, 453, 454, 472, 472], "highest_longitudinal_frequency_at_gamma_cm-1": 579, "frequencies_at_zone_boundary_cm-1": {"L": [36, 83, 107, 108, 122, 152, 168, 172, 173, 214, 219, 252, 276, 290, 303, 331, 344, 347, 386, 416, 436, 438, 446, 450, 464, 489, 498], "M": [61, 72, 103, 119, 130, 152, 157, 180, 210, 219, 219, 253, 255, 282, 307, 316, 317, 366, 381, 417, 423, 429, 437, 441, 483, 486, 548], "A": [94, 94, 112, 112, 117, 130, 130, 170, 207, 225, 241, 241, 252, 298, 298, 335, 335, 373, 373, 398, 412, 425, 425, 463, 467, 467, 576]}, "dispersion_cm-1": {"(ζ, 0, 0)": {"ζ = 0": [0, 0, 0, 107, 140, 148, 148, 173, 214, 227, 234, 236, 266, 304, 304, 331, 339, 372, 372, 403, 411, 422, 453, 454, 472, 472, 563], "ζ = 1/4*": [40, 72, 100, 109, 112, 146, 163, 167, 194, 215, 248, 252, 258, 304, 313, 316, 317, 359, 381, 414, 423, 431, 441, 449, 475, 477, 556], "ζ = 1/2": [61, 72, 103, 119, 130, 152, 157, 180, 210, 219, 219, 253, 255, 282, 307, 316, 317, 366, 381, 417, 423, 429, 437, 441, 483, 486, 548]}, "(ζ, ζ, 0)": {"ζ = 0": [0, 0, 0, 107, 140, 148, 148, 173, 214, 227, 234, 236, 266, 304, 304, 331, 339, 372, 372, 403, 411, 422, 453, 454, 472, 472, 563], "ζ = 1/3*": [75, 75, 106, 106, 131, 142, 147, 199, 199, 228, 228, 239, 284, 284, 292, 316, 332, 332, 405, 413, 413, 417, 438, 438, 496, 496, 538], "ζ = 1/2": [61, 72, 103, 119, 130, 152, 157, 180, 210, 219, 219, 253, 255, 282, 307, 316, 317, 366, 381, 417, 423, 429, 437, 441, 483, 486, 548]}, "(0, 0, ζ)": {"ζ = 0": [0, 0, 0, 140, 140, 146, 148, 148, 214, 227, 234, 234, 280, 304, 304, 331, 331, 372, 372, 403, 411, 422, 422, 454, 472, 472, 579], "ζ = 1/4*": [55, 55, 79, 134, 134, 138, 138, 156, 218, 219, 238, 238, 269, 300, 300, 333, 333, 372, 372, 401, 412, 424, 424, 459, 470, 470, 577], "ζ = 1/2": [94, 94, 112, 112, 117, 130, 130, 170, 207, 225, 241, 241, 252, 298, 298, 335, 335, 373, 373, 398, 412, 425, 425, 463, 467, 467, 576]}}, "density_of_states": {"bin_width_cm-1": 40, "percent_of_modes": [0, 5, 10, 10, 8, 5, 9, 10, 9, 3, 16, 8, 5, 2, 0]}, "mean_frequency_cm-1": 287, "mean_frequency_by_element_cm-1": {"Sr": 136, "Mg": 360, "F": 287}, "debye_temperature_of_the_mean_frequency_K": 550, "widest_gap_cm-1": 0, "zero_point_energy_meV_per_atom": 53.3, "vibrational_free_energy_meV_per_atom": {"50 K": 53, "100 K": 51, "200 K": 40, "298 K": 21, "600 K": -78, "1000 K": -266}, "vibrational_entropy_J_per_K_mol_atoms": {"50 K": 1.6, "100 K": 5.9, "200 K": 15.2, "298 K": 22.9, "600 K": 38.7, "1000 K": 51.1}, "isochoric_heat_capacity_J_per_K_mol_atoms": {"50 K": 3.6, "100 K": 9.4, "200 K": 17.4, "298 K": 20.8, "600 K": 23.8, "1000 K": 24.5}, "isochoric_specific_heat_at_298_K_J_per_g_K": 0.75, "mean_on_site_force_constant_N_per_m": {"Sr": 124, "Mg": 213, "F": 110}, "rms_displacement_along_one_axis_at_298_K_Å": {"Sr": 0.094, "Mg": 0.091, "F": 0.116}, "rms_displacement_along_one_axis_at_0_K_Å": {"Sr": 0.042, "Mg": 0.051, "F": 0.065}, "rms_displacement_by_axis_at_298_K_Å": {"Sr": {"c": 0.08, "perpendicular to c": 0.1}, "Mg": {"c": 0.101, "perpendicular to c": 0.086}, "F": {"c": 0.121, "perpendicular to c": 0.113}}}, "ground_state": {"method": "r²SCAN", "program": "our DFT code", "energy_above_hull_meV_per_atom": 21, "magnetic_order": "none"}, "repeats": [{"of": "harmonic phonons", "report": ["VASP repeated the harmonic phonons with r²SCAN, on our DFT code's structure, at all its wavevectors. The Born charges and ε∞ are our DFT code's.", "Stability of the harmonic phonons in r²SCAN: no mode is imaginary at the wavevectors that were calculated, and the interpolation finds none between them, though it can miss a weak instability to a uniform strain.", "At Γ the optical modes are at 108, 140 (×2), 150 (×2), 217, 229, 236 (×2), 267, 303 (×2), 332 (×2), 374 (×2), 404, 411, 422 (×2), 454, 455 and 471 (×2) cm⁻¹. That is without the field of a longitudinal wave, with which the highest is 580 cm⁻¹. No mode elsewhere is higher.", "On the zone's boundary, where a wave doubles the cell, the lowest mode at each point is 38 cm⁻¹ at L, 62 cm⁻¹ at M and 94 cm⁻¹ at A. The softest has 52% of its kinetic energy on Sr, 37% on F and 11% on Mg, and moves the atoms mostly perpendicular to c. Sr moves furthest.", "The spectrum has no gap wider than 6 cm⁻¹.", "The mean frequency is 287 cm⁻¹. By element it is 136 for Sr, 360 for Mg and 288 for F. At 298 K the root-mean-square displacement along one axis, averaged over all directions, is 0.093 Å for Sr, 0.090 Å for Mg and 0.114 Å for F.", "The zero-point energy is 53.5 meV per atom, and the vibrational free energy, with it, is 21 meV per atom at 298 K, −77 at 600 K and −265 at 1000 K. At 298 K the entropy is 22.8 and the heat capacity at constant volume 20.8 J/(K·mol of atoms), which is 84% of 3R. These leave out anharmonicity and thermal expansion.", "For this check both codes moved the atoms by about 0.025 Å, and not the first run's 0.003, so our test by energy that the electrons kept their state is looser. VASP's energy at rest isn't tested, since the codes' energies can't be compared.", "VASP repeated the forces on our DFT code's structure."], "run_times": {"this_calculation": ["Our DFT code, r²SCAN single point, 28 runs: from 11 s (9 atoms, 96 k-points) to 27 s (18 atoms, 48 k-points) on 4 vCPUs (AMD EPYC), summing to 8.9 min.", "Our DFT code, r²SCAN single point, 27 runs: from 6 s (27 atoms, 32 k-points) to 27 s (54 atoms, 16 k-points) on 16 vCPUs (AMD EPYC), summing to 8.4 min.", "phonopy, phonon spectrum and thermal properties from given force constants (9 atoms): 3 s on 4 vCPUs (AMD EPYC)."]}}], "notes_on_the_results": {"notes": ["The zone's boundary is listed only where a wave doubles the cell. The softest mode there has 52% of its kinetic energy on Sr, 37% on F and 11% on Mg, and moves the atoms mostly perpendicular to c. Sr moves furthest.", "The spectrum has no gap wider than 6 cm⁻¹."]}, "run_times": {"this_property": ["Our DFT code, r²SCAN single point, 29 runs: from 7 s (9 atoms, 96 k-points) to 22 s (18 atoms, 48 k-points) on 4 vCPUs (AMD EPYC), summing to 8.3 min.", "Our DFT code, r²SCAN single point, 27 runs: from 9 s (27 atoms, 32 k-points) to 24 s (54 atoms, 16 k-points) on 16 vCPUs (AMD EPYC), summing to 7.2 min.", "Our DFT code, r²SCAN DFPT permittivity and Born charges with their ground state (9 atoms, 81 k-points, further k-points of its own for the field's response): 9 s on 4 vCPUs (Intel Xeon 6975P-C).", "phonopy, phonon spectrum and thermal properties from given force constants (9 atoms): 3 s on 4 vCPUs (AMD EPYC).", "phonopy, phonon density of states from given force constants (9 atoms): 2 s on 4 vCPUs (AMD EPYC).", "phonopy, phonon dispersion from given force constants (9 atoms): 1 s on 4 vCPUs (AMD EPYC).", "Together these used 2.5 vCPU-hours."]}}